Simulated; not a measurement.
{"formula": "Ni9SbAs2", "space_group": "P4/mmm", "property": "orbital make-up of the electronic states", "method": {"name": "r²SCAN, with Löwdin's projections of the states", "program": "our DFT code", "known_error": "In our tests on 61 crystals, our DFT code and VASP agreed within 0.05 eV on a centre and 1 point on a share nine times in ten, but another choice of orbitals often changes a share by 10 to 60% of itself, and typically moves a centre by 0.1 eV, or by 0.3 for an early metal's d and 0.7 for a metal's p."}, "notes": ["Our DFT code projects the states on free atoms' orbitals, made orthogonal by Löwdin's method, and our own script averages over energy, so counts and shares are approximate.", "A shell's centre is the mean energy of the middle 80% of its filled states, over all its element's atoms, and its marks are the means around their 10% and 90% points. Its count includes its share of the bonds, so a formally empty shell has one too.", "Energies are from the Fermi level, and states are counted down to −12 eV, or −17 for Sb 5s, Sb 5p, As 4s and As 4p. A shell may have gaps between its marks, so its centre is a mean and needn't be a level. Weight in a distant band can pull a mark far out, and the centre too.", "Densities of states are of both spins, and are converged to about 5%, except beside narrow peaks and in dips. Those at the Fermi level are averaged over about 0.1 eV, so beside a steep edge they take in its tail.", "The rest of the states lies in shells that aren't named, such as most elements' outer s, or in no orbital, as between the atoms. Most metals' empty p shells aren't projected on, so their neighbours' counts and shares take in part of that weight.", "These states are calculated without spin–orbit coupling, which would split Sb 5p."], "caution": "The crystal's structure or ground state is in some doubt; see the notes after the results.", "values": {"filled_shells": {"Ni 3d": {"electrons_per_atom": 8.9, "centre_eV": -2.15, "lower_mark_eV": -4.1, "upper_mark_eV": -0.8}, "Sb 5s": {"electrons_per_atom": 1.6, "centre_eV": -11.14, "lower_mark_eV": -12.8, "upper_mark_eV": -4.6}, "Sb 5p": {"electrons_per_atom": 3.5, "centre_eV": -5.54, "lower_mark_eV": -7.8, "upper_mark_eV": -2.4}, "As 4s": {"electrons_per_atom": 1.7, "centre_eV": -12.68, "lower_mark_eV": -14.0, "upper_mark_eV": -5.6}, "As 4p": {"electrons_per_atom": 3.7, "centre_eV": -5.73, "lower_mark_eV": -7.8, "upper_mark_eV": -2.4}}, "states_at_the_fermi_level_per_eV_per_atom": 0.82, "mean_states_per_eV_per_atom_in_ranges_from_the_fermi_level": {"−1.5 to 0 eV": 1.59, "−0.3 to 0 eV": 0.99, "0 to 0.3 eV": 0.77, "0 to 1.5 eV": 0.52}, "shares_at_the_fermi_level_percent": {"Ni 3d": 84, "As 4p": 7, "Sb 5p": 3, "As 4s": 1, "the rest": 4}, "states_at_the_fermi_level_per_eV_per_atom_of_its_element": {"Ni 3d": 0.92, "Sb 5s": 0.04, "Sb 5p": 0.32, "As 4s": 0.049, "As 4p": 0.37}}, "structure": {"cell": {"a": 3.617, "c": 10.762}, "sites": [["Ni", "1a", 0, 0, 0], ["Ni", "2e", 0, 0.5, 0.5], ["Ni", "2g", 0, 0, 0.3387], ["Ni", "4i", 0, 0.5, 0.1766], ["Sb", "1c", 0.5, 0.5, 0], ["As", "2h", 0.5, 0.5, 0.337]], "relaxed_in": "r²SCAN", "starting_structure": "a calculated one from the Alexandria database"}, "ground_state": {"method": "r²SCAN", "program": "our DFT code", "energy_above_hull_meV_per_atom": 72, "magnetic_order": "ferromagnetic", "kind_of_order_is_decided_in_this_method": false}, "notes_on_the_results": {"notes": ["Within 1.5 eV of the Fermi level the density of states, per eV and atom and averaged over about 0.1 eV, is highest (3.21) at −1.45 eV. It stays above half of that from −1.93 to −0.88 eV, which reaches beyond those 1.5 eV. Within 1.5 eV of the Fermi level it is lowest (0.27) at the upper end of that range.", "The remaining notes are on the crystal's structure and ground state.", "The magnetic order is undecided, since the lowest states are too close to rank with confidence. DFT often gives a metal weak moments that the real one lacks, so this one's may not be real."]}, "run_times": {"this_property": ["Our DFT code, r²SCAN single point with density of states (12 atoms, 400 k-points, 1,944-point k-mesh for the density of states, spin-polarised): 78 s on 16 vCPUs (AMD EPYC)."]}}